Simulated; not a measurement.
{"film": "amorphous In–Ga–Zn oxide (In:Ga:Zn = 1:1:4)", "defect": "one added H", "series": "Added H atoms in amorphous In–Ga–Zn oxide (In:Ga:Zn = 1:1:4), from site to site", "method": "Plane-wave PAW DFT in our DFT code, at the one k-point (¼, ¼, ¼) and at the film's own fixed lattice. r²SCAN found the structures, with the middle of a smooth cutoff at 330 eV in the searches and then at 540 eV. HSE06, DD-PBE0 and HISS are single points at those structures, at 510 eV. DD-PBE0 has 1/ε∞ = 0.272 of exact exchange, by the film's calculated ε∞, and HISS is a double range-separated hybrid. An even number of electrons was relaxed without spin, and then tested for a lower magnetic state in r²SCAN, but in the hybrids only at saddles with a narrow gap. \"HSE06, relaxed\" is no single point, but has each structure converged again in HSE06. At each charge DFT relaxed starting structures about the site, and for a full shell that stayed there a learned potential proposed more. The lowest form at the site was taken, which needn't be the lowest in the cell. Where hops were searched, it then settled, step by step, into any lower minimum that it reaches with its electrons kept, either over less than 0.2 eV or, if that minimum is no hop away, by a way no higher than its lowest hop. Values are for the settled form unless they say otherwise. H was searched throughout one sphere, of radius 3.5 Å about an O, so its forms lie at different places. At +1 it's a hydroxyl. At −1 it was searched as H⁻ on metal, and separately as a hydroxyl beside two electrons that metals trap within 4.2 Å of the H, and a level takes the lower of those in each method unless it says otherwise. That second search mostly began by drawing two metals together as the O between them made way. It had no learned potential, hops or settling, so how fast its form arises is unknown, and charge 0 wasn't started from it. A hop moves an O or H by over 1.5 Å to another site, or changes what an H is bonded to. It keeps any trapped electrons at every minimum and saddle on its way, and in r²SCAN has a barrier back of at least 0.15 eV. Its barrier is r²SCAN's highest saddle over the start, with no zero-point energy or correction for images. Where it has several, those within 0.1 eV of that one were tested too, and some lower ones, as where its prefactor is large. Its rate adds the waiting time over any of them that lengthens the wait by a quarter or more in some method. An untested one may still be the slowest. A rate is along that one way, and counts no time in any minimum but the start. A hop's end may fall further. A single hop may be undone, so these aren't the activation energies of diffusion. Climbing-image nudged elastic bands (NEBs) ran towards the likeliest neighbouring minima. A saddle was sought at each hump, and any that converged was relaxed down both sides, until saddles, or NEBs with no hump, joined the two ends, or a few rounds had run. The lowest hops found are given, with each sort of end in turn. Rates are from harmonic transition-state theory with quantum modes and no thermal expansion, times Skodje and Truhlar's tunnelling factor for a parabolic barrier. A prefactor is one saddle's rate divided by exp(−barrier/kT), so it includes the zero-point energy, which the barrier leaves out. Every method's rate has r²SCAN's prefactor, in which any other mode within 15 cm⁻¹ of zero counts as 15. The modes are the whole cell's, at the lower cutoff. Structures and charges are r²SCAN's. In, Ga and Zn count as bonded to O within 2.65, 2.35 and 2.5 Å, and to H within 2.45, 2.2 and 2.25. A bond to O is broken or made if it passes that by 0.15 Å on both sides. Coordinates are in Å from the O, the vacant site, the H or the middle of two H.", "film's_making": "The film is modelled by 6 cubic, periodic and stoichiometric cells of 156 atoms, with no surface and no hydrogen of their own. A learned potential cooled each from a melt, at 10 K/ps from 1,900 to 700 K, at no pressure. 2 more of this film's cells were dropped for beginning to crystallise. r²SCAN relaxed the cells to zero pressure, though a cube keeps a shear stress of about 1 GPa, and aged them: it put a vacancy (neutral, and +2) or a proton at each O, or a hydride beside each metal atom, relaxed, undid that and relaxed again, and kept any form that was over 0.04 eV lower with no O–O or metal–metal bond. A wider search can still find lower ones. A sputtered or ALD film isn't made so, and its structure may differ.", "known_errors": "At 34 sites r²SCAN's search was repeated with twice the effort and another seed. Of their 50 lowest barriers, 37 stayed within 0.05 eV. The rest moved by a median of 24%, and three several-fold, mostly as the defect began in another form. At the full cutoff and with opposite finite differences, 12 hops' r²SCAN prefactors moved by 0.08 of a decade (root mean square; 20%), but the harmonic approximation itself wasn't tested. Converged again in cells eight times as large, in r²SCAN at the lower cutoff, 61 barriers moved by 0.10 eV (root mean square; 12% of their mean), and most where the defect rearranges the film widely. Nine more had saddles whose filled level lay over r²SCAN's conduction edge or within 0.3 eV of it, and at least four of those ionised. Even with their electrons kept at the defect, the nine fell by 25% on average (17% in HSE06 at those structures), and two by over 75%. At the same structures, 31 r²SCAN barriers differed in VASP by 0.05 eV (root mean square; 6%). Against the RPA at the same structures, 36 barriers of defects with H were on average 12% lower in r²SCAN, and 7 to 8% in HSE06 and DD-PBE0, while HISS's scattered by 12%. For 24 of bare vacancies, the root mean square difference was 5% in HSE06 and DD-PBE0, 10% in r²SCAN and 14% in HISS. ", "lab_check": "We found no measurement of single hops in a film, or of H⁻'s, so only H⁺'s long-range diffusion was tested. For H⁺ in crystalline In₂O₃, HSE06's diffusivity at 450 °C was 6 times the measured one, within our bar of 30 times, but its activation energy was 44% (0.21 eV) too high, which misses our bar of 25%. In amorphous InGaZnO₄, HSE06's diffusivity (a geometric mean of eight cells) was off from four measured ones by a factor of 12 (from the logarithms' root mean square), within the bar of 30, being about 12 times too low at 100 °C and 19 times too high at 400. Its activation energy was 54% (0.44 eV) over the slope through those four, which misses the bar of 25%, and the other methods' were 46 to 68% over. The search was widened after the first comparison, in which HSE06 had a factor of 14 and 61%. The four are from one study, by way of a later paper's figure, of films rich in H whose ratio we took to be 1:1:1, and don't lie on one line: deuterium's slope up to 200 °C is 0.89 eV, and H's from 300 °C is 1.29. In crystalline ZnO, where we set no bar as measured slopes disagree, HSE06's diffusivity at 300 °C was about 85 times two measured ones, which traps may lower. Models of films' anneals and transistors' drift that were built on like calculations have missed their tests against measurements.", "cell": {"atoms": "In12 Ga12 Zn48 O84", "side_Å": 12.43, "film's_density_g/cm³": 5.7}, "site": "cell 2, site 119, an O that was chosen at random, apart from its cell's others", "charges": [{"charge": "+1", "start": {"hydrogen_is": "a hydroxyl", "hydrogen": [{"nearest_O_Å": 0.977, "next_O_Å": 2.07, "between_those_O_Å": 3.04, "nearest_O's_metals": "Zn at 2.16 Å (5 O), In at 2.20 Å (6 O), In at 2.26 Å (6 O)", "Bader_charge_e": 0.58}]}, "search": "17 relaxations at neighbouring places, 18 NEBs and 23 saddles", "hops": [{"hop": "the proton moves to another O", "saddles_on_the_way": 1, "H_moves_Å": [1.82], "film's_change": {"furthest_move": "O by 0.62 Å", "move_over_0.5_Å": "1 O and 1 Zn", "bonds_broken": "1 In–O and 1 Zn–O"}, "saddle": {"its_unstable_mode_moves_most": "H", "hydrogen": [{"nearest_O_Å": 1.232, "next_O_Å": 1.25, "between_those_O_Å": 2.48, "nearest_O's_metals": "Zn at 2.00 Å (4 O), Zn at 2.02 Å (4 O), In at 2.24 Å (5 O)", "Bader_charge_e": 0.6}], "atoms_within_3.5_Å_of_the_moving_H_xyz": "H 0.00 0.00 0.00; O -0.18 -0.29 1.18; O 0.30 0.25 -1.19; Zn 1.77 -1.03 -0.55; Zn -1.97 -1.13 0.92; Zn -0.38 1.48 2.12; In 0.31 2.39 -1.23; O 0.95 2.42 1.13; O 0.85 -2.33 -1.74; O -3.13 -0.01 -0.24; In 1.07 -1.46 2.63; O -1.73 2.75 -0.62; O 2.43 -2.02 1.06; O -1.90 -2.83 0.04; O 3.39 0.02 -0.39; Ga -2.94 1.73 0.29; Zn -2.71 -0.35 -2.08; In 0.56 -0.72 -3.36", "imaginary_wavenumber_cm⁻¹": 1097}, "end": {"hydrogen_is": "a hydroxyl", "hydrogen": [{"nearest_O_Å": 0.985, "next_O_Å": 1.88, "between_those_O_Å": 2.86, "nearest_O's_metals": "Zn at 2.04 Å (4 O), Zn at 2.04 Å (4 O), In at 2.31 Å (5 O)", "Bader_charge_e": 0.59}]}, "end_over_the_start_eV": {"r²SCAN": 0.37, "HSE06": 0.44, "DD-PBE0": 0.46, "HISS": 0.54, "HSE06, relaxed": 0.44}, "barrier_eV": {"r²SCAN": 0.66, "HSE06": 0.75, "DD-PBE0": 0.78, "HISS": 0.92, "HSE06, relaxed": 0.75}, "barrier's_range_across_methods": {"eV": 0.26, "percent_of_their_mean": 33}, "zero-point_change_eV": -0.17, "rates": {"100 °C": {"prefactor_THz": 5400.0, "log10_of_the_rate_per_second": {"r²SCAN": 6.8, "HSE06": 5.6, "DD-PBE0": 5.3, "HISS": 3.4, "HSE06, relaxed": 5.6}, "range_in_decades": 3.5, "H's_rate_over_D's": 5.4}, "250 °C": {"prefactor_THz": 1100.0, "log10_of_the_rate_per_second": {"r²SCAN": 8.7, "HSE06": 7.9, "DD-PBE0": 7.6, "HISS": 6.2, "HSE06, relaxed": 7.8}, "range_in_decades": 2.5, "H's_rate_over_D's": 3.3}, "400 °C": {"prefactor_THz": 520.0, "log10_of_the_rate_per_second": {"r²SCAN": 9.8, "HSE06": 9.1, "DD-PBE0": 8.9, "HISS": 7.9, "HSE06, relaxed": 9.1}, "range_in_decades": 1.9, "H's_rate_over_D's": 2.5}}}, {"hop": "the proton moves to another O", "saddles_on_the_way": 1, "H_moves_Å": [2.83], "film's_change": {"furthest_move": "In by 0.77 Å", "move_over_0.5_Å": "1 In and 1 Zn", "bonds_broken": "2 In–O", "bonds_made": "1 In–O and 1 Zn–O"}, "saddle": {"its_unstable_mode_moves_most": "H", "hydrogen": [{"nearest_O_Å": 1.216, "next_O_Å": 1.25, "between_those_O_Å": 2.42, "nearest_O's_metals": "In at 2.10 Å (5 O), Zn at 2.15 Å (5 O), In at 2.34 Å (6 O)", "Bader_charge_e": 0.6}], "atoms_within_3.5_Å_of_the_moving_H_xyz": "H 0.00 0.00 0.00; O 0.01 1.21 -0.09; O 0.44 -1.14 0.26; Zn 1.27 0.41 1.46; In 0.20 1.05 -2.18; Ga 1.47 -2.19 -0.89; Zn -0.46 -2.42 1.53; O -1.90 0.35 -2.20; O -0.19 0.76 2.85; Zn -2.97 0.85 -0.63; Zn -2.04 0.12 2.41; O -2.24 -1.66 1.69; O 1.60 -1.41 -2.54; O 2.39 1.14 -2.11; O -2.20 -2.42 -1.04; O 3.02 1.27 1.20", "imaginary_wavenumber_cm⁻¹": 1102}, "end": {"hydrogen_is": "a hydroxyl", "hydrogen": [{"nearest_O_Å": 0.984, "next_O_Å": 1.96, "between_those_O_Å": 2.84, "nearest_O's_metals": "Ga at 1.89 Å (4 O), Zn at 2.09 Å (5 O), Zn at 2.30 Å (5 O)", "Bader_charge_e": 0.61}]}, "end_over_the_start_eV": {"r²SCAN": 0.04, "HSE06": 0.06, "DD-PBE0": 0.07, "HISS": 0.11, "HSE06, relaxed": 0.06}, "barrier_eV": {"r²SCAN": 0.77, "HSE06": 0.81, "DD-PBE0": 0.83, "HISS": 0.94, "HSE06, relaxed": 0.81}, "barrier's_range_across_methods": {"eV": 0.17, "percent_of_their_mean": 21}, "zero-point_change_eV": -0.16, "rates": {"100 °C": {"prefactor_THz": 1600.0, "log10_of_the_rate_per_second": {"r²SCAN": 4.9, "HSE06": 4.3, "DD-PBE0": 4.0, "HISS": 2.5, "HSE06, relaxed": 4.3}, "range_in_decades": 2.3, "H's_rate_over_D's": 6.2}, "250 °C": {"prefactor_THz": 310.0, "log10_of_the_rate_per_second": {"r²SCAN": 7.1, "HSE06": 6.7, "DD-PBE0": 6.5, "HISS": 5.5, "HSE06, relaxed": 6.7}, "range_in_decades": 1.7, "H's_rate_over_D's": 3.4}, "400 °C": {"prefactor_THz": 140.0, "log10_of_the_rate_per_second": {"r²SCAN": 8.4, "HSE06": 8.1, "DD-PBE0": 7.9, "HISS": 7.1, "HSE06, relaxed": 8.1}, "range_in_decades": 1.3, "H's_rate_over_D's": 2.6}}}, {"hop": "the proton moves to another O", "saddles_on_the_way": 2, "H_moves_Å": [4.32], "film's_change": {"furthest_move": "O by 1.17 Å", "move_over_0.5_Å": "7 O, 2 Zn and 1 In", "bonds_broken": "2 In–O and 2 Zn–O", "bonds_made": "2 In–O and 5 Zn–O"}, "saddle": {"its_unstable_mode_moves_most": "H", "hydrogen": [{"nearest_O_Å": 1.231, "next_O_Å": 1.25, "between_those_O_Å": 2.47, "nearest_O's_metals": "In at 2.08 Å (5 O), In at 2.29 Å (6 O), In at 2.40 Å (6 O)", "Bader_charge_e": 0.59}], "atoms_within_3.5_Å_of_the_moving_H_xyz": "H 0.00 0.00 0.00; O 1.10 -0.12 0.55; O -1.16 0.04 -0.45; Zn -1.04 -1.48 0.90; O 0.54 2.27 -0.42; In 1.93 0.70 -1.18; In -1.62 2.15 -0.26; O 0.81 -0.40 -2.58; In 1.06 2.02 1.65; In -1.32 -0.98 -2.38; O -1.33 -2.68 -0.64; O 0.34 -2.33 2.10; O -1.03 2.13 2.10; O -2.05 -0.74 2.43; In 2.24 -1.30 2.14", "imaginary_wavenumber_cm⁻¹": 1072}, "end": {"hydrogen_is": "a hydroxyl", "hydrogen": [{"nearest_O_Å": 0.976, "next_O_Å": 2.0, "between_those_O_Å": 2.95, "nearest_O's_metals": "In at 2.11 Å (5 O), Zn at 2.16 Å (5 O), In at 2.33 Å (6 O)", "Bader_charge_e": 0.58}]}, "end_over_the_start_eV": {"r²SCAN": -0.03, "HSE06": -0.05, "DD-PBE0": -0.05, "HISS": -0.01, "HSE06, relaxed": -0.05}, "barrier_eV": {"r²SCAN": 0.9, "HSE06": 0.97, "DD-PBE0": 0.99, "HISS": 1.1, "HSE06, relaxed": 0.96}, "barrier's_range_across_methods": {"eV": 0.2, "percent_of_their_mean": 21}, "zero-point_change_eV": -0.15, "other_saddles_that_slow_it": [{"over_r²SCAN's_highest_eV": {"r²SCAN": -0.15, "HSE06": -0.21, "DD-PBE0": -0.23, "HISS": -0.29}, "imaginary_wavenumber_cm⁻¹": 512, "zero-point_change_eV": -0.03, "prefactor_THz": {"100 °C": 13.0, "250 °C": 11.0, "400 °C": 10.0}}], "rates": {"100 °C": {"prefactor_THz": 3300.0, "log10_of_the_rate_per_second": {"r²SCAN": 2.8, "HSE06": 2.3, "DD-PBE0": 2.1, "HISS": 0.6, "HSE06, relaxed": 2.4}, "range_in_decades": 2.2, "H's_rate_over_D's": 2.6}, "250 °C": {"prefactor_THz": 720.0, "log10_of_the_rate_per_second": {"r²SCAN": 5.6, "HSE06": 5.3, "DD-PBE0": 5.2, "HISS": 4.2, "HSE06, relaxed": 5.4}, "range_in_decades": 1.5, "H's_rate_over_D's": 1.9}, "400 °C": {"prefactor_THz": 350.0, "log10_of_the_rate_per_second": {"r²SCAN": 7.2, "HSE06": 7.0, "DD-PBE0": 6.9, "HISS": 6.2, "HSE06, relaxed": 7.1}, "range_in_decades": 1.1, "H's_rate_over_D's": 1.7}}, "notes": ["Its rates, and H's over D's (in r²SCAN), count the other saddle given too, while the barrier and the prefactor beside them are those of r²SCAN's highest alone. A height over it is from single points at both saddles, as the search left them, with spin tested only at a narrow gap. Relaxed HSE06 takes HSE06's."]}]}, {"charge": "−1", "start": {"hydrogen_is": "H on metal", "hydrogen": [{"nearest_O_Å": 2.526, "its_metals": "In at 1.80 Å (4 O), In at 2.05 Å (5 O)", "Bader_charge_e": -0.43}]}, "search": "22 relaxations at neighbouring places, 14 NEBs and 20 saddles", "ionising": "It can give electrons to the conduction band, as it becomes a hydroxyl. In r²SCAN the lowest such way found has its top 0.70 eV over the start. That is only an upper bound, and has no rate, since the band lies well over its true edge at this k-point.", "hops": [{"hop": "H moves among the metals", "saddles_on_the_way": 1, "H_moves_Å": [1.75], "film's_change": {"furthest_move": "O by 1.74 Å", "move_over_0.5_Å": "3 O and 2 Zn", "bonds_broken": "2 In–O and 2 Zn–O", "bonds_made": "1 In–O and 2 Zn–O"}, "saddle": {"its_unstable_mode_moves_most": "O", "hydrogen": [{"nearest_O_Å": 2.509, "its_metals": "Zn at 1.79 Å (3 O), In at 1.87 Å (5 O)", "Bader_charge_e": -0.44}], "moving_O's_metals": "Zn at 1.92 Å (4 O), Zn at 1.93 Å (3 O), In at 2.07 Å (5 O)", "atoms_within_3.5_Å_of_the_moving_O_xyz": "O 0.00 0.00 0.00; Zn 0.44 -1.65 -0.88; Zn -0.67 1.57 -0.90; In 0.47 1.10 1.69; H -2.17 1.30 0.04; O 0.49 2.72 0.25; O -1.45 -2.38 -0.49; In -2.87 -0.42 0.27; O 1.13 -1.20 -2.64; O 1.96 -2.58 -0.06; O 2.63 0.96 1.86; O -0.38 0.31 3.40", "imaginary_wavenumber_cm⁻¹": 92}, "end": {"hydrogen_is": "H on metal", "hydrogen": [{"nearest_O_Å": 2.425, "its_metals": "Zn at 1.78 Å (4 O), In at 1.94 Å (5 O), Zn at 2.21 Å (4 O)", "Bader_charge_e": -0.47}]}, "end_over_the_start_eV": {"r²SCAN": 0.4, "HSE06": 0.32, "DD-PBE0": 0.31, "HISS": 0.23, "HSE06, relaxed": 0.3}, "barrier_eV": {"r²SCAN": 0.59, "HSE06": 0.5, "DD-PBE0": 0.49, "HISS": 0.39, "HSE06, relaxed": 0.49}, "barrier's_range_across_methods": {"eV": 0.2, "percent_of_their_mean": 41}, "zero-point_change_eV": 0.04, "rates": {"100 °C": {"prefactor_THz": 2.1, "log10_of_the_rate_per_second": {"r²SCAN": 4.4, "HSE06": 5.6, "DD-PBE0": 5.8, "HISS": 7.1, "HSE06, relaxed": 5.7}, "range_in_decades": 2.7, "H's_rate_over_D's": 0.9}, "250 °C": {"prefactor_THz": 2.7, "log10_of_the_rate_per_second": {"r²SCAN": 6.8, "HSE06": 7.6, "DD-PBE0": 7.8, "HISS": 8.7, "HSE06, relaxed": 7.7}, "range_in_decades": 1.9, "H's_rate_over_D's": 1.0}, "400 °C": {"prefactor_THz": 3.1, "log10_of_the_rate_per_second": {"r²SCAN": 8.1, "HSE06": 8.8, "DD-PBE0": 8.8, "HISS": 9.6, "HSE06, relaxed": 8.8}, "range_in_decades": 1.5, "H's_rate_over_D's": 1.0}}}, {"hop": "from H on metal to a hydroxyl", "saddles_on_the_way": 1, "H_moves_Å": [2.62], "film's_change": {"furthest_move": "O by 0.92 Å", "move_over_0.5_Å": "1 O, 1 In and 2 Zn", "bonds_broken": "4 In–O and 2 Zn–O", "bonds_made": "1 In–O and 2 Zn–O"}, "saddle": {"its_unstable_mode_moves_most": "H", "hydrogen": [{"nearest_O_Å": 1.671, "its_metals": "In at 1.72 Å (4 O)", "Bader_charge_e": -0.12}], "atoms_within_3.5_Å_of_the_moving_H_xyz": "H 0.00 0.00 0.00; O -1.08 0.24 1.26; In 0.04 -0.87 -1.49; Zn 0.27 -0.99 2.14; In -0.72 2.28 1.19; O 1.42 2.16 0.95; Zn -2.78 -0.28 0.43; O -1.30 2.33 -0.96; O -0.16 -2.64 1.10; O -2.32 -1.13 -1.32; In 2.87 0.60 0.17; O 2.44 -0.31 -1.69; O 2.22 -0.15 2.02; O 1.06 -2.85 -1.68", "imaginary_wavenumber_cm⁻¹": 531}, "end": {"hydrogen_is": "a hydroxyl", "hydrogen": [{"nearest_O_Å": 0.971, "next_O_Å": 2.39, "between_those_O_Å": 3.21, "nearest_O's_metals": "Zn at 2.06 Å (5 O), In at 2.12 Å (6 O)", "Bader_charge_e": 0.54}], "trapped_electrons": {"of_the_highest_filled_level": "In with 3 O has 30% (and gains 0.93 e)"}}, "end_over_the_start_eV": {"r²SCAN": -0.2, "HSE06": -0.34, "DD-PBE0": -0.33, "HISS": -0.3, "HSE06, relaxed": -0.35}, "barrier_eV": {"r²SCAN": 0.93, "HSE06": 0.86, "DD-PBE0": 0.87, "HISS": 0.88, "HSE06, relaxed": 0.86}, "barrier's_range_across_methods": {"eV": 0.07, "percent_of_their_mean": 8}, "zero-point_change_eV": -0.01, "rates": {"100 °C": {"prefactor_THz": 13.0, "log10_of_the_rate_per_second": {"HSE06": 1.5, "DD-PBE0": 1.4, "HISS": 1.2, "HSE06, relaxed": 1.5}, "range_in_decades": 0.3, "H's_rate_over_D's": 1.5}, "250 °C": {"prefactor_THz": 12.0, "log10_of_the_rate_per_second": {"HSE06": 4.8, "DD-PBE0": 4.7, "HISS": 4.6, "HSE06, relaxed": 4.8}, "range_in_decades": 0.2, "H's_rate_over_D's": 1.4}, "400 °C": {"prefactor_THz": 12.0, "log10_of_the_rate_per_second": {"HSE06": 6.6, "DD-PBE0": 6.6, "HISS": 6.5, "HSE06, relaxed": 6.6}, "range_in_decades": 0.2, "H's_rate_over_D's": 1.4}}, "notes": ["At the saddle, in r²SCAN, the highest filled level lies over the conduction edge or within 0.3 eV of it, so in a larger cell the band may take its electrons.", "At the end, in r²SCAN and HSE06, the highest filled level lies over the conduction edge or within 0.3 eV of it, so in a larger cell the band may take its electrons."]}]}], "note_on_the_runs": "A run of rough relaxations has up to four, with the time of all and the steps of the longest.", "run_times": ["rough r²SCAN relaxations of a search, in our DFT code, 11 runs (157 atoms): 95 to 474 s each on 8 vCPUs (AMD EPYC).", "rough r²SCAN bands, with their saddles and descents, in our DFT code, 32 runs (157 atoms): 154 to 1,865 s each on 8 vCPUs (AMD EPYC, Intel Xeon).", "r²SCAN saddle search and single point, in our DFT code, 6 runs (157 atoms): 215 to 320 s each on 8 vCPUs (AMD EPYC).", "single points in HSE06, DD-PBE0, HISS, with the search for lower states, in our DFT code, 10 runs (157 atoms): 40 to 111 s each on one H200.", "HSE06 saddle search and single point, in our DFT code, 5 runs (157 atoms): 26 to 32 s each on one H200.", "r²SCAN relaxation and single point, in our DFT code, 5 runs (157 atoms): 186 to 258 s each on 8 vCPUs (AMD EPYC).", "HSE06 relaxation and single point, in our DFT code, 5 runs (157 atoms): 19 to 28 s each on one H200.", "the whole cell's rough r²SCAN force constants, by finite differences, in our DFT code, 7 runs (157 atoms): 138 to 161 s each on one H200.", "the whole cell's rough r²SCAN force constants, by finite differences, in our DFT code (157 atoms): 150 s on one H100.", "single points in r²SCAN, HSE06, DD-PBE0, HISS, with the search for lower states, in our DFT code, 2 runs (157 atoms): 40 to 44 s each on one H100."]}